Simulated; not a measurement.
{"material": "ZnO with Na on 8.33% of the cation sites and compensating vacancies on 4.17% of the O sites, stress-free", "series": ["ZnO with 2n Na on cation sites and n anion vacancies, in a cell of 48 formula units, stress-free: the number n changes"], "method": "Plane-wave PAW DFT in our DFT code, with static nuclei, in a neutral periodic cell of 48 formula units, Zn44Na4O46. Structures were searched with the learned potential PET-MAD, which also proposed the steps, and relaxed on r²SCAN+rVV10's forces at the k-point (¼, ¼, ¼). Values in r²SCAN, PBEsol and LDA are each relaxed again in that functional, on its own lattice, and HSE06's are single points on the r²SCAN+rVV10 structures. Energies, gaps and charges are taken on four k-points that include Γ, after a search for lower electronic states, which also tries spin in the main method, and in the others if the gap is narrow. A gap is between the last filled and the first empty level there, a defect's included. The smooth cutoff is centred at 570 eV, or 510 eV in HSE06. The cell's size and c/a are free, and it keeps its hexagonal shape. The cations are in one fixed quasi-random arrangement. VASP 6.6.1 repeated the r²SCAN+rVV10 points at (¼, ¼, ¼) and 600 eV. Coordinations are Hoppe's effective ones, with their weighted bond lengths. The dopants' and vacancies' sites aren't searched again in the reversed state, so it can differ in energy. Uniform reversal is a climbing elastic band on which the columns of atoms along c are held in step. The atoms are otherwise free. A barrier is its top over the starting state. That top wasn't tested for a second unstable direction, so a lower way may lie beside it. The polarisation is half the charge that a reversal moves along c, by Berry phases. Those phases, and the images' and the reversed state's energies, are at (¼, ¼, ¼). The steepest slope is the field along c at which the band's own path would run downhill throughout. Nothing is relaxed in a field, so it only estimates the intrinsic coercive field. Real films switch by nuclei and moving walls, at lower fields. The free path holds no atoms, and its barrier depends on the cell's size. It was searched with PET-MAD, on which its way between the saddles rests. The other methods have only the saddle that is highest in the main one.", "known_errors": ["The checks against measurements give mean differences, for r²SCAN+rVV10 unless another method is named. Our marks were set beforehand. A value's is in brackets, and changes between compositions or stresses have to be within 50% of their size, with 80% going the right way.", "The polarisation, against the remanent one of AlScN, AlBN, AlYN, AlGdN, GaScN and ZnMgO films: 7% off on 15 values (mark 10%); the changes are 37% off; 6 of 6 go the right way. This met our marks.", "The steepest slope of a uniform reversal's energy against its polarisation, in stress-free cells, against alloy films' coercive fields: 4.0 times as large on 9 values (mark 50%). This missed our marks. In clamped AlScN it's 6 times. Films switch by nuclei and moving walls.", "That slope's relative changes, against those of coercive fields: the changes are 39% off; 12 of 14 go the right way. This met our marks.", "Barriers have no measured values. Other dopants weren't checked, nor the effects of vacancies.", "VASP's r²SCAN+rVV10 differs by 1% on 6 barriers (of 228 meV per formula unit on average).", "In undoped crystals, on 24 barriers (of 409 meV per formula unit on average), the differences from the RPA are 3% for r²SCAN+rVV10, 4% for r²SCAN, 8% for PBEsol, 4% for LDA and 2% for HSE06.", "The free path is searched twice, the second time harder, and the lower sound one is kept. ", "Our DFT code warns that the Berry phases' mesh is coarse, but 2×2×4 k-points changed 7 polarisations by 0.2% at most.", "Another quasi-random arrangement of the dopants changed 12 uniform barriers by 4% on average, and 19 meV per formula unit at most."], "starting_state": {"r²SCAN+rVV10": {"a_A": 3.256, "c_A": 5.237, "c_over_a": 1.608, "mean_u": 0.3847, "least_and_most_buckling_of_a_column_A": [-0.02, 0.72], "volume_per_cation_site_A3": 24.05, "by_element": {"Zn": {"coordination": 3.9, "bond_A": 1.96, "bader_charge_e": 1.27}, "Na": {"coordination": 3.4, "bond_A": 2.195, "bader_charge_e": 0.86}, "O": {"coordination": 3.9, "bond_A": 1.967, "bader_charge_e": -1.29}}}, "gap_eV": {"r²SCAN+rVV10": 0.99, "HSE06": 2.26}}, "uniform_reversal": {"by the layered hexagonal structure": {"motion": "Each buckled layer flattens, and buckles the other way.", "barrier_meV_per_formula_unit": {"r²SCAN+rVV10": 78.1, "r²SCAN": 90.3, "PBEsol": 95.0, "LDA": 92.4, "HSE06": 104.7, "r²SCAN+rVV10 in VASP": 77.1}, "polarisation_uC_per_cm2": {"r²SCAN+rVV10": 79.2, "r²SCAN": 78.6, "PBEsol": 79.2, "LDA": 81.6}, "steepest_slope_as_a_field_there_and_back_MV_per_cm": {"r²SCAN+rVV10": [15.2, 15.8], "r²SCAN": [16.9, 17.5], "PBEsol": [18.1, 18.2], "LDA": [17.8, 18.1]}, "reversed_state's_energy_meV_per_formula_unit": {"r²SCAN+rVV10": -4.3, "r²SCAN": -4.3, "PBEsol": -4.1, "LDA": -4.3}, "r²SCAN+rVV10": {"anions'_mean_travel_against_the_cations_A": 1.229, "effective_charge_of_an_anion_over_that_travel_e": -2.02, "images": {"charge_switched_uC_per_cm2": [0.0, 4.7, 11.1, 20.3, 33.3, 50.8, 71.5, 102.2, 123.2, 137.4, 146.9, 153.5, 158.3], "energy_meV_per_formula_unit": [0.0, 4.8, 18.5, 38.9, 59.8, 74.6, 78.3, 74.7, 59.8, 37.1, 15.4, 0.8, -4.3], "largest_force_left_eV_per_A": 0.05}}, "top": {"r²SCAN+rVV10": {"a_A": 3.446, "c_A": 4.437, "c_over_a": 1.288, "mean_u": 0.4901, "least_and_most_buckling_of_a_column_A": [-0.11, 0.12], "volume_per_cation_site_A3": 22.81, "by_element": {"Zn": {"coordination": 4.3, "bond_A": 2.014, "bader_charge_e": 1.29}, "Na": {"coordination": 3.9, "bond_A": 2.191, "bader_charge_e": 0.85}, "O": {"coordination": 4.3, "bond_A": 2.022, "bader_charge_e": -1.31}}}, "gap_eV": {"r²SCAN+rVV10": 1.0, "HSE06": 2.19}}}}, "lowest_free_path_found": {"search": "PET-MAD relaxed 10 paths, towards 1 reversed state. The one that was kept, by its r²SCAN+rVV10 top, began as the route by the layered hexagonal structure, taken by single columns. It has 19 high summits in PET-MAD, of which r²SCAN+rVV10 refined 1.", "barrier_meV_per_formula_unit": {"r²SCAN+rVV10": 49.8, "r²SCAN": 45.6, "PBEsol": 44.4, "LDA": 50.4, "HSE06": 40.4, "r²SCAN+rVV10 in VASP": 50.1}, "r²SCAN+rVV10": {"barrier_eV_per_cell": 2.39, "barrier_over_the_lowest_uniform_one": 0.64, "columns_at_the_top": {"under a fifth of the way": 12, "on their way": 3, "over four fifths of the way": 9}}, "top": {"r²SCAN+rVV10": {"a_A": 3.28, "c_A": 5.249, "c_over_a": 1.6, "mean_u": 0.4807, "least_and_most_buckling_of_a_column_A": [-0.74, 0.72], "volume_per_cation_site_A3": 24.46, "by_element": {"Zn": {"coordination": 3.8, "bond_A": 1.958, "bader_charge_e": 1.28}, "Na": {"coordination": 3.4, "bond_A": 2.218, "bader_charge_e": 0.86}, "O": {"coordination": 3.8, "bond_A": 1.965, "bader_charge_e": -1.3}}}, "gap_eV": {"r²SCAN+rVV10": 1.03, "HSE06": 2.32}}}, "changes": {"from": "ZnO, stress-free", "the barrier to uniform reversal by the layered hexagonal structure, in meV per formula unit": {"r²SCAN+rVV10": -29.5, "r²SCAN": -28.5, "PBEsol": -26.7, "LDA": -32.0, "HSE06": -26.5, "methods_agree_on_the_sign": "yes"}, "the barrier on the lowest free path found, in meV per formula unit": {"r²SCAN+rVV10": -17.1, "r²SCAN": -16.3, "PBEsol": -15.4, "LDA": -16.8, "HSE06": -15.3, "methods_agree_on_the_sign": "yes"}, "the polarisation that reverses by the layered hexagonal structure, in μC/cm²": {"r²SCAN+rVV10": -6.2, "r²SCAN": -6.3, "PBEsol": -6.4, "LDA": -6.7, "methods_agree_on_the_sign": "yes"}}, "r²SCAN+rVV10_structure_at_the_top_by_the_layered_hexagonal_structure": {"cell_A": [[10.337, 0.0, 0.0], [0.0, 11.936, 0.0], [0.0, 0.0, 8.875]], "fractional_positions": {"Zn": "0.0019 0.9986 0.9747; 0.1681 0.2505 0.9724; 0.0017 0.1668 0.2199; 0.1652 0.4179 0.2344; 0.9995 0.0003 0.4721; 0.1601 0.2501 0.4759; 0.9953 0.1633 0.7277; 0.1346 0.4028 0.7199; 0.9975 0.5011 0.9725; 0.1672 0.7490 0.9727; 0.0030 0.6665 0.2210; 0.1675 0.9146 0.2280; 0.0009 0.5018 0.4773; 0.1636 0.7467 0.4749; 0.9957 0.6689 0.7272; 0.1639 0.9193 0.7189; 0.3327 0.9984 0.9739; 0.4989 0.2471 0.9697; 0.3285 0.1659 0.2266; 0.4989 0.4085 0.2051; 0.5028 0.2185 0.4752; 0.3314 0.1613 0.7198; 0.3286 0.5034 0.9920; 0.5026 0.7520 0.9776; 0.3334 0.6672 0.2337; 0.4967 0.9213 0.2279; 0.5067 0.7547 0.4688; 0.3360 0.6997 0.7168; 0.5022 0.9234 0.7187; 0.6663 0.9991 0.9733; 0.8333 0.2506 0.9746; 0.6698 0.1653 0.2201; 0.8340 0.4129 0.2240; 0.6736 0.9971 0.4730; 0.8368 0.2494 0.4731; 0.6690 0.1665 0.7260; 0.8220 0.4173 0.7249; 0.6633 0.5022 0.9786; 0.8332 0.7508 0.9816; 0.8366 0.9205 0.2209; 0.6928 0.5140 0.4680; 0.8374 0.7543 0.4652; 0.6706 0.6694 0.7216; 0.8339 0.9162 0.7258", "Na": "0.3286 0.9977 0.4727; 0.4879 0.4176 0.7306; 0.3475 0.4948 0.4707; 0.6662 0.6682 0.2222", "O": "0.0031 0.0033 0.2146; 0.1650 0.2571 0.2134; 0.9995 0.1659 0.4677; 0.1620 0.4154 0.4962; 0.9986 0.0009 0.7218; 0.1636 0.2421 0.7244; 0.9999 0.1686 0.9695; 0.1719 0.4204 0.9439; 0.0032 0.4973 0.2125; 0.1711 0.7446 0.2148; 0.9997 0.6629 0.4685; 0.1500 0.9066 0.4653; 0.9862 0.5019 0.7268; 0.1595 0.7530 0.7228; 0.0003 0.6656 0.9693; 0.1654 0.9137 0.9707; 0.3301 0.0027 0.2076; 0.4999 0.2483 0.2344; 0.3262 0.1811 0.4645; 0.3310 0.9982 0.7301; 0.4994 0.2401 0.7012; 0.3351 0.1708 0.9709; 0.4970 0.4171 0.9798; 0.3329 0.4981 0.2174; 0.4827 0.7567 0.2116; 0.3376 0.6736 0.4930; 0.5144 0.9159 0.4681; 0.5083 0.7580 0.7245; 0.3350 0.6601 0.9436; 0.5017 0.9180 0.9674; 0.6678 0.0009 0.2138; 0.8353 0.2482 0.2154; 0.6762 0.1634 0.4651; 0.8441 0.4131 0.4647; 0.6707 0.0032 0.7222; 0.8330 0.2523 0.7217; 0.6643 0.1702 0.9706; 0.8258 0.4190 0.9738; 0.6588 0.4817 0.2487; 0.8497 0.7581 0.2173; 0.6713 0.6748 0.4752; 0.8367 0.9185 0.4684; 0.6648 0.5024 0.6892; 0.8356 0.7528 0.7185; 0.6679 0.6622 0.9593; 0.8335 0.9176 0.9677"}}, "run_times": ["one route's r²SCAN+rVV10 relaxations and elastic bands in our DFT code, with starts and steps from PET-MAD (94 atoms): 617 s on 8 vCPUs (AMD EPYC 9755).", "a search for paths with PET-MAD, and its r²SCAN+rVV10 saddles in our DFT code, 2 runs (94 atoms): 2,323 to 5,375 s each on 16 vCPUs (AMD EPYC 9755).", "r²SCAN+rVV10 single points in our DFT code, with a search for lower electronic states and Bader charges (94 atoms): 818 s on 8 vCPUs (AMD EPYC 9755).", "the phases, bands and saddle relaxed again in r²SCAN, in our DFT code, with steps from PET-MAD (94 atoms): 469 s on 8 vCPUs (AMD EPYC 9755).", "r²SCAN single points in our DFT code, with a search for lower electronic states (94 atoms): 184 s on 8 vCPUs (Intel Xeon 6975P-C).", "the phases, bands and saddle relaxed again in PBEsol, in our DFT code, with steps from PET-MAD (94 atoms): 424 s on 8 vCPUs (Intel Xeon 6975P-C).", "PBEsol single points in our DFT code, with a search for lower electronic states (94 atoms): 673 s on 8 vCPUs (AMD EPYC 9755).", "the phases, bands and saddle relaxed again in LDA, in our DFT code, with steps from PET-MAD (94 atoms): 427 s on 8 vCPUs (AMD EPYC 9755).", "LDA single points in our DFT code, with a search for lower electronic states (94 atoms): 536 s on 8 vCPUs (AMD EPYC 9755).", "HSE06 single points in our DFT code, with a search for lower electronic states (94 atoms): 70 s on one H100.", "r²SCAN+rVV10 single points in our DFT code, with a search for lower electronic states and Berry phases (94 atoms): 185 s on 8 vCPUs (AMD EPYC 9755).", "r²SCAN single points in our DFT code, with a search for lower electronic states and Berry phases (94 atoms): 182 s on 8 vCPUs (AMD EPYC 9755).", "PBEsol single points in our DFT code, with a search for lower electronic states and Berry phases (94 atoms): 186 s on 8 vCPUs (AMD EPYC 9755).", "LDA single points in our DFT code, with a search for lower electronic states and Berry phases (94 atoms): 153 s on 8 vCPUs (AMD EPYC 9755)."]}